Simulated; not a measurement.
{"series": "O on C's site in 3C-SiC, at each charge, as a scatterer of heat", "what_changes": "the charge", "about": "These values are gathered from the members' own records, and the series may have further members that aren't given here. A pair of members is compared in the methods that have both. The methods disagree on it if two put it in opposite orders, each by more than any stated margin, and it's otherwise too close to tell if one is within that margin. Signs are counted likewise. A percentage is null where the mean size is within the margin. Agreement between methods doesn't show that they're right.", "quantities": [{"quantity": "the thermal resistivity that 1e20 defects per cm³ add at 300 K, in m K/kW", "methods_and_checks": ["Each value is from VASP's force constants in that method, our T-matrix for one defect, and phono3py's Boltzmann equation, with our own sum over the three lowest branches. HSE06 and PBEsol take part of their force constants from r²SCAN, so the three aren't independent. Scattering by free carriers is left out, and for dopants that give them the measured added resistivity is typically four times r²SCAN's. For other impurities r²SCAN's is typically off by a factor of 1.6, either way. Both missed our pass mark of 1.5. Defects nearly always lower the conductivity, so the tally of signs says little here."], "members": [{"member": "a charge of +2", "r²SCAN": 1.65, "HSE06": 1.63, "PBEsol": 1.67}, {"member": "a charge of +1", "r²SCAN": 2.05, "HSE06": 1.96, "PBEsol": 1.98}], "agreement": {"all methods": {"on_each_member's_sign": {"agree": 2, "disagree": 0}, "on_each_pair's_order": {"agree": 1, "disagree": 0}}, "HSE06 against r²SCAN": {"on_each_member's_sign": {"agree": 2, "disagree": 0}, "on_each_pair's_order": {"agree": 1, "disagree": 0}, "mean_difference": -0.055, "mean_absolute_difference_as_percent_of_the_mean_size": 3.0, "mean_absolute_difference_in_changes_between_members_as_percent_of_their_mean_size": 17.5}, "PBEsol against r²SCAN": {"on_each_member's_sign": {"agree": 2, "disagree": 0}, "on_each_pair's_order": {"agree": 1, "disagree": 0}, "mean_difference": -0.025, "mean_absolute_difference_as_percent_of_the_mean_size": 2.4, "mean_absolute_difference_in_changes_between_members_as_percent_of_their_mean_size": 22.5}}}, {"quantity": "the fall in the conductivity, as a mean over directions, at 300 K with 1e20 defects per cm³, in per cent", "methods_and_checks": ["Each value is from VASP's force constants in that method, our T-matrix for one defect, and phono3py's Boltzmann equation, with our own sum over the three lowest branches. HSE06 and PBEsol take part of their force constants from r²SCAN, so the three aren't independent. Scattering by free carriers is left out, and for dopants that give them the measured added resistivity is typically four times r²SCAN's. For other impurities r²SCAN's is typically off by a factor of 1.6, either way. Both missed our pass mark of 1.5. Defects nearly always lower the conductivity, so the tally of signs says little here."], "members": [{"member": "a charge of +2", "r²SCAN": 44.0, "HSE06": 45.7, "PBEsol": 43.5}, {"member": "a charge of +1", "r²SCAN": 49.4, "HSE06": 50.3, "PBEsol": 47.8}], "agreement": {"margin": 1.0, "all methods": {"on_each_member's_sign": {"agree": 2, "disagree": 0}, "on_each_pair's_order": {"agree": 1, "disagree": 0}}, "HSE06 against r²SCAN": {"on_each_member's_sign": {"agree": 2, "disagree": 0}, "on_each_pair's_order": {"agree": 1, "disagree": 0}, "mean_difference": 1.3, "mean_absolute_difference_as_percent_of_the_mean_size": 2.8, "mean_absolute_difference_in_changes_between_members_as_percent_of_their_mean_size": 14.8}, "PBEsol against r²SCAN": {"on_each_member's_sign": {"agree": 2, "disagree": 0}, "on_each_pair's_order": {"agree": 1, "disagree": 0}, "mean_difference": -1.05, "mean_absolute_difference_as_percent_of_the_mean_size": 2.2, "mean_absolute_difference_in_changes_between_members_as_percent_of_their_mean_size": 20.4}}}, {"quantity": "the guest's mean stiffness against being moved alone, as a change in per cent from that of the atom that it replaces", "methods_and_checks": ["Each value is from VASP's force constants in that method, our T-matrix for one defect, and phono3py's Boltzmann equation, with our own sum over the three lowest branches. HSE06 and PBEsol take part of their force constants from r²SCAN, so the three aren't independent. Scattering by free carriers is left out, and for dopants that give them the measured added resistivity is typically four times r²SCAN's. For other impurities r²SCAN's is typically off by a factor of 1.6, either way. Both missed our pass mark of 1.5."], "members": [{"member": "a charge of +2", "r²SCAN": -67.0, "HSE06": -66.0, "PBEsol": -67.0}, {"member": "a charge of +1", "r²SCAN": -75.0, "HSE06": -73.0, "PBEsol": -73.0}], "agreement": {"margin": 2.0, "all methods": {"on_each_member's_sign": {"agree": 2, "disagree": 0}, "on_each_pair's_order": {"agree": 1, "disagree": 0}}, "HSE06 against r²SCAN": {"on_each_member's_sign": {"agree": 2, "disagree": 0}, "on_each_pair's_order": {"agree": 1, "disagree": 0}, "mean_difference": 1.5, "mean_absolute_difference_as_percent_of_the_mean_size": 2.1, "mean_absolute_difference_in_changes_between_members_as_percent_of_their_mean_size": 12.5}, "PBEsol against r²SCAN": {"on_each_member's_sign": {"agree": 2, "disagree": 0}, "on_each_pair's_order": {"agree": 1, "disagree": 0}, "mean_difference": 1.0, "mean_absolute_difference_as_percent_of_the_mean_size": 1.4, "mean_absolute_difference_in_changes_between_members_as_percent_of_their_mean_size": 25.0}}}]}